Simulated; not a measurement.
{"material": "amorphous SiO₂/largely crystalline HfO₂ with an oxide layer of 75% Be and 25% Sr", "family": "dipole layers between amorphous silica and largely crystalline hafnia", "design": {"dopant": "Be", "codopant": "Sr", "share": 25}, "added_cations_1e14_per_cm2": {"Be": 5.44, "Sr": 1.81}, "method": "Learned potentials made this structure. NEP89 quenched the two films, and PET-MAD relaxed them, and then, with every mass set to 25 u, melted the middle of the stack at 5000 K, held it at 3200 K for 4.5 ps, cooled it to 1400 K in 9 ps and then to 100 K, and relaxed it. r²SCAN at 500 eV (PAW, Γ point, dipole correction) then relaxed it for up to 12 steps, towards 0.12 eV/Å. Atoms tagged 0 stayed where the potentials put them, and those tagged 2 moved as one body. The undoped stacks' and crystalline oxides' values were calculated beforehand in the DFT code, with the same PAW files. A threshold shift is the vacuum step of a blank, which is the same stack with a layer of HfO₂, less this stack's.", "check_against_measurements": "This method missed its check: for six elements, differences between mean shifts were 0.32 V off, where 0.25 was allowed and predicting no change gives 0.44. That supports a large change's direction, and not its size. The other quantities are unchecked. No measured shift was compared for Be. Measured with Sr alone, in other stacks: the most negative of five caps of unknown dose (Kirsch et al., Applied Physics Letters, 2008), whose shifts were 0.25 to 0.6 V in size (Sivasubramani et al., VLSI Symposium 2007).", "limits": "There is no silicon channel, gate metal or fixed charge, and the layer was put at the interface by hand. The potentials have no explicit long-range electrostatics. PET-MAD's energies favour large dipoles more than r²SCAN's do, so it probably exaggerates differences between layers. The slab's free faces can set its gap. The melt's height is fixed by an assumed volume for each oxide, which the added thickness mostly repeats.", "note": "This is one small glass. Its step scatters from glass to glass by 0.6 to 1.2 V, depending on the layer, so only the mean of many is a prediction. A state's shares are as the DFT code divides it among the atoms, and another division would give other shares.", "zero_of_the_shifts": "The blank only adds HfO₂ to HfO₂, which should shift nothing, yet its vacuum step lies 0.26 ± 0.05 V from that of the stack with no layer, for an unknown cause. So the zero of these shifts is unsure by about that much, and those from the blank were mostly more negative than the measured ones.", "threshold_shift_of_all_cells_V": {"mean": -0.321, "standard_error": 0.072, "cells": 128, "mean_from_the_stack_with_no_layer": -0.056}, "r2SCAN": {"vacuum_step_hafnia_less_silica_eV": -2.474, "slab_gap_eV": 2.763, "highest_filled_state_shares": {"Si": 0.04, "O": 0.94, "Hf": 0.0, "Be": 0.0, "Sr": 0.01}, "lowest_empty_state_shares": {"Si": 0.0, "O": 0.39, "Hf": 0.6, "Be": 0.0, "Sr": 0.0}, "threshold_shift_V": 0.391, "largest_force_left_eV_per_angstrom": 0.119, "dopants": {"Be": {"effective_coordination_number": 3.01, "oxygen_bond_angstrom": 1.564, "share_of_its_oxygens_on_Si": 0.6, "share_of_its_oxygens_on_Hf": 0.47}, "Sr": {"effective_coordination_number": 5.77, "oxygen_bond_angstrom": 2.544, "share_of_its_oxygens_on_Si": 0.75, "share_of_its_oxygens_on_Hf": 0.25}}, "Si_O_Si_bridges": 40, "oxygens_on_one_Si": 16, "O_O_bonds": 0}, "structure_from_the_learned_potentials": {"cell_angstrom": [10.5, 10.5, 28.0], "elements": "Si Si Si O O Si O Si O O O O O Si O Si O Si O O O Si O O Si O O O O O Si Si Si O Si Si O Si O O O O Si O Si O O O O O Si Si O O O Si Si O O O Si O O Si O O O O O O O O Hf O O O Hf O O O O O O O O O O O Hf Hf O O O O Hf O Hf Hf Hf Hf Hf O O O O Hf O Hf O Hf Hf O O O O Hf O O Hf O Hf Hf Hf O O Hf Hf O Hf Hf O O O O Hf O O O O O O O O O O Be O O O Sr O Sr O O Be Be Be Be O Be", "tags": "1000001001111010101000100000111111001100000110100011111111101111011010001222122122122221111112211121212112121222112111222112211122122121112212211111111111111111", "positions_angstrom": [[3.387, 4.757, 11.232], [4.351, 6.326, 8.963], [2.448, 8.462, 8.115], [2.838, 4.144, 6.274], [7.627, 9.33, 5.417], [5.653, 1.527, 7.864], [4.88, 1.21, 9.39], [7.677, 0.293, 6.111], [6.146, 0.677, 6.545], [9.208, 1.071, 14.975], [6.001, 8.737, 12.174], [3.891, 6.163, 10.508], [2.893, 10.3, 16.203], [7.079, 5.138, 6.217], [8.435, 9.976, 11.779], [1.261, 4.443, 6.524], [2.022, 4.25, 10.529], [0.442, 7.311, 6.465], [4.166, 8.628, 14.891], [1.574, 8.473, 6.731], [0.241, 3.421, 5.723], [9.214, 2.897, 6.04], [9.158, 2.216, 12.436], [8.537, 1.519, 5.38], [8.112, 7.9, 6.047], [5.745, 7.101, 8.805], [7.882, 7.853, 7.668], [10.353, 6.924, 7.916], [9.963, 3.601, 10.268], [0.543, 10.427, 11.446], [0.12, 7.498, 9.424], [9.603, 10.161, 10.69], [7.735, 6.046, 11.674], [0.215, 6.096, 10.229], [7.291, 6.694, 8.657], [4.309, 4.074, 6.953], [8.118, 7.372, 12.526], [7.519, 8.926, 12.594], [3.362, 9.729, 8.462], [4.557, 2.524, 7.265], [8.149, 4.062, 5.655], [8.451, 0.153, 7.529], [8.473, 1.536, 8.397], [9.652, 8.708, 9.925], [4.29, 1.834, 10.812], [7.405, 5.312, 7.809], [1.558, 8.22, 9.477], [3.285, 7.091, 8.029], [7.002, 2.208, 8.467], [9.685, 7.836, 5.612], [3.529, 10.12, 14.657], [8.803, 3.437, 11.416], [7.953, 6.434, 10.093], [8.215, 9.889, 16.694], [8.856, 4.922, 12.236], [8.866, 4.719, 18.166], [1.694, 0.69, 12.316], [9.167, 0.942, 9.766], [0.951, 1.615, 13.44], [4.376, 4.826, 8.388], [9.93, 2.091, 13.845], [5.047, 1.045, 11.981], [4.52, 0.948, 14.668], [0.646, 4.588, 9.743], [0.984, 4.418, 8.144], [2.699, 1.373, 11.19], [2.62, 10.16, 13.254], [9.368, 2.627, 7.637], [8.43, 3.359, 17.353], [7.318, 6.586, 5.482], [1.026, 5.926, 5.887], [5.529, 4.662, 6.027], [1.419, 10.039, 18.532], [3.838, 6.488, 20.797], [6.326, 1.242, 22.556], [3.838, 9.987, 20.799], [6.636, 2.962, 18.501], [6.368, 6.488, 20.599], [1.121, 6.484, 20.62], [3.302, 6.522, 17.151], [6.325, 4.739, 22.554], [3.526, 1.234, 22.617], [0.091, 8.218, 18.984], [8.765, 8.236, 22.62], [1.08, 4.734, 22.576], [6.325, 8.244, 22.549], [9.095, 2.981, 20.805], [2.653, 1.108, 18.567], [4.243, 8.309, 16.976], [6.752, 9.97, 18.466], [2.994, 2.896, 16.938], [7.64, 4.739, 19.215], [5.851, 3.06, 13.345], [6.367, 9.995, 20.595], [2.377, 6.485, 22.2], [4.77, 4.816, 15.031], [1.741, 6.621, 18.515], [1.534, 2.888, 18.45], [10.213, 1.233, 21.1], [0.419, 4.892, 15.697], [7.618, 9.986, 22.184], [5.317, 8.228, 18.945], [1.122, 9.986, 20.619], [5.232, 4.814, 18.674], [0.348, 2.856, 16.845], [2.377, 2.984, 22.2], [9.899, 3.581, 14.454], [10.21, 4.733, 21.102], [9.828, 6.029, 14.661], [7.618, 6.486, 22.187], [2.377, 9.985, 22.2], [9.094, 9.984, 20.803], [2.669, 8.499, 18.432], [0.113, 9.95, 17.04], [6.37, 2.984, 20.597], [4.204, 1.274, 17.069], [7.376, 4.925, 14.58], [0.041, 1.27, 18.931], [7.618, 2.982, 22.186], [3.525, 8.235, 22.616], [4.956, 4.738, 21.08], [4.012, 4.614, 16.925], [6.627, 6.56, 18.488], [1.122, 2.979, 20.618], [3.841, 2.986, 20.801], [9.455, 8.136, 17.333], [9.434, 1.316, 17.164], [6.281, 5.454, 12.018], [4.955, 8.239, 21.078], [4.958, 1.237, 21.08], [3.282, 5.032, 12.771], [1.081, 8.236, 22.577], [8.764, 4.732, 22.618], [7.297, 3.306, 10.967], [10.211, 8.235, 21.102], [10.314, 4.649, 18.887], [5.299, 1.289, 18.922], [5.826, 7.041, 16.729], [1.082, 1.237, 22.577], [8.768, 1.232, 22.618], [7.831, 1.216, 18.466], [9.095, 6.485, 20.808], [3.524, 4.737, 22.615], [7.898, 8.264, 18.644], [2.3, 4.878, 15.284], [5.212, 1.675, 13.388], [0.501, 6.647, 16.981], [5.526, 2.878, 16.852], [4.462, 3.477, 10.974], [6.006, 6.969, 14.203], [5.418, 10.048, 17.024], [4.242, 9.317, 10.717], [8.524, 6.146, 17.422], [7.658, 9.283, 14.176], [3.413, 4.855, 14.233], [8.812, 4.978, 14.063], [6.162, 3.82, 11.928], [8.275, 10.219, 15.138], [2.401, 4.706, 18.58], [6.13, 4.113, 14.438]]}, "structure_after_r2SCAN": {"cell_angstrom": [10.5, 10.5, 28.0], "elements": "Si Si Si O O Si O Si O O O O O Si O Si O Si O O O Si O O Si O O O O O Si Si Si O Si Si O Si O O O O Si O Si O O O O O Si Si O O O Si Si O O O Si O O Si O O O O O O O O Hf O O O Hf O O O O O O O O O O O Hf Hf O O O O Hf O Hf Hf Hf Hf Hf O O O O Hf O Hf O Hf Hf O O O O Hf O O Hf O Hf Hf Hf O O Hf Hf O Hf Hf O O O O Hf O O O O O O O O O O Be O O O Sr O Sr O O Be Be Be Be O Be", "tags": "1000001001111010101000100000111111001100000110100011111111101111011010001222122122122221111112211121212112121222112111222112211122122121112212211111111111111111", "positions_angstrom": [[3.369, 4.761, 11.166], [4.351, 6.326, 8.963], [2.448, 8.462, 8.115], [2.838, 4.144, 6.274], [7.627, 9.33, 5.417], [5.653, 1.527, 7.864], [4.909, 1.197, 9.376], [7.677, 0.293, 6.111], [6.146, 0.677, 6.545], [9.342, 1.316, 14.808], [6.07, 8.877, 12.078], [3.866, 6.183, 10.495], [3.05, 10.55, 16.163], [7.079, 5.138, 6.217], [8.521, 10.101, 11.724], [1.261, 4.443, 6.524], [2.02, 4.22, 10.484], [0.442, 7.311, 6.465], [4.302, 8.909, 14.772], [1.574, 8.473, 6.731], [0.241, 3.421, 5.723], [9.214, 2.897, 6.04], [9.128, 2.374, 12.354], [8.537, 1.519, 5.38], [8.112, 7.9, 6.047], [5.745, 7.101, 8.805], [7.882, 7.853, 7.668], [10.353, 6.924, 7.916], [9.947, 3.662, 10.198], [0.621, 10.497, 11.393], [0.133, 7.514, 9.414], [9.687, 10.216, 10.634], [7.767, 6.193, 11.632], [0.263, 6.124, 10.234], [7.291, 6.694, 8.657], [4.309, 4.074, 6.953], [8.158, 7.518, 12.484], [7.579, 9.085, 12.52], [3.362, 9.729, 8.462], [4.557, 2.524, 7.265], [8.149, 4.062, 5.655], [8.451, 0.153, 7.529], [8.473, 1.536, 8.397], [9.692, 8.751, 9.906], [4.358, 1.893, 10.768], [7.405, 5.312, 7.809], [1.57, 8.229, 9.474], [3.285, 7.091, 8.029], [7.002, 2.208, 8.467], [9.685, 7.836, 5.612], [3.617, 10.368, 14.58], [8.781, 3.574, 11.319], [8.022, 6.535, 10.061], [8.422, 10.18, 16.508], [8.876, 5.053, 12.143], [9.137, 5.058, 17.922], [1.747, 0.827, 12.216], [9.243, 0.993, 9.729], [1.023, 1.862, 13.241], [4.376, 4.826, 8.388], [10.021, 2.339, 13.678], [5.123, 1.168, 11.967], [4.588, 1.211, 14.596], [0.654, 4.622, 9.715], [0.984, 4.418, 8.144], [2.778, 1.425, 11.09], [2.644, 10.37, 13.249], [9.368, 2.627, 7.637], [8.716, 3.702, 17.111], [7.318, 6.586, 5.482], [1.026, 5.926, 5.887], [5.529, 4.662, 6.027], [1.733, 10.375, 18.219], [4.157, 6.84, 20.531], [6.644, 1.594, 22.29], [4.157, 10.34, 20.533], [6.918, 3.303, 18.238], [6.686, 6.841, 20.334], [1.439, 6.836, 20.354], [3.543, 6.855, 16.928], [6.643, 5.092, 22.288], [3.844, 1.587, 22.351], [0.386, 8.57, 18.722], [9.084, 8.588, 22.354], [1.398, 5.087, 22.311], [6.644, 8.597, 22.284], [9.413, 3.334, 20.539], [2.947, 1.454, 18.384], [4.498, 8.619, 16.84], [7.045, 10.298, 18.204], [3.254, 3.205, 16.71], [7.937, 5.082, 18.987], [5.964, 3.25, 13.272], [6.686, 10.348, 20.33], [2.695, 6.838, 21.934], [4.907, 5.089, 14.836], [1.982, 6.948, 18.246], [1.81, 3.207, 18.193], [10.531, 1.585, 20.834], [0.556, 5.213, 15.476], [7.936, 10.339, 21.918], [5.631, 8.567, 18.703], [1.44, 10.339, 20.353], [5.52, 5.134, 18.463], [0.612, 3.122, 16.604], [2.695, 3.336, 21.934], [10.035, 3.82, 14.289], [10.528, 5.085, 20.836], [10.003, 6.277, 14.366], [7.936, 6.838, 21.921], [2.695, 10.338, 21.934], [9.413, 10.336, 20.537], [2.957, 8.798, 18.295], [0.348, 10.278, 16.78], [6.688, 3.337, 20.331], [4.471, 1.606, 16.859], [7.523, 5.146, 14.469], [0.338, 1.583, 18.68], [7.936, 3.335, 21.92], [3.844, 8.588, 22.35], [5.275, 5.09, 20.815], [4.242, 4.944, 16.76], [6.932, 6.891, 18.242], [1.441, 3.332, 20.352], [4.159, 3.339, 20.535], [9.73, 8.479, 17.098], [9.7, 1.636, 16.933], [6.299, 5.615, 11.937], [5.274, 8.592, 20.812], [5.276, 1.59, 20.814], [3.224, 5.019, 12.698], [1.4, 8.589, 22.311], [9.082, 5.085, 22.352], [7.284, 3.464, 10.855], [10.529, 8.588, 20.836], [10.604, 5.012, 18.606], [5.605, 1.644, 18.671], [6.06, 7.326, 16.525], [1.4, 1.589, 22.311], [9.086, 1.584, 22.353], [8.112, 1.562, 18.224], [9.414, 6.837, 20.542], [3.842, 5.089, 22.349], [8.194, 8.572, 18.429], [2.451, 5.192, 15.196], [5.322, 1.88, 13.314], [0.751, 7.022, 16.702], [5.79, 3.209, 16.603], [4.497, 3.539, 10.908], [6.055, 7.166, 14.052], [5.661, 10.372, 16.809], [4.284, 9.391, 10.628], [8.802, 6.467, 17.152], [7.709, 9.52, 14.084], [3.514, 5.043, 14.125], [8.94, 5.18, 13.894], [6.185, 3.98, 11.836], [8.403, 10.489, 14.965], [2.672, 5.031, 18.348], [6.278, 4.329, 14.327]]}, "run_times": ["melt and quench of 2 cells with the learned potential PET-MAD, 64 runs (160 atoms): 2,404 to 5,234 s each on 4 vCPUs (AMD EPYC, Intel Xeon).", "r²SCAN relaxation, 128 runs (160 atoms): 104 to 851 s each on 16 vCPUs (AMD EPYC, Intel Xeon).", "HSE06 single point, 4 runs (160 atoms): 372 to 573 s each on 16 vCPUs (AMD EPYC, Intel Xeon)."]}